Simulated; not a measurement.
{"formula": "Y8GeTe4Se3", "space_group": "R-3m", "property": "orbital make-up of the electronic states", "method": {"name": "r²SCAN+rVV10, with Löwdin's projections of the states", "program": "our DFT code", "known_error": "In our tests on 61 crystals, our DFT code and VASP agreed within 0.05 eV on a centre and 1 point on a share nine times in ten, but another choice of orbitals often changes a share by 10 to 60% of itself, and typically moves a centre by 0.1 eV, or by 0.3 for an early metal's d and 0.7 for a metal's p."}, "notes": ["Our DFT code projects the states on free atoms' orbitals, made orthogonal by Löwdin's method, and our own script averages over energy, so counts and shares are approximate.", "A shell's centre is the mean energy of the middle 80% of its filled states, over all its element's atoms, and its marks are the means around their 10% and 90% points. Its count includes its share of the bonds, so a formally empty shell has one too.", "Energies are from the Fermi level, and states are counted down to −17 eV. A shell may have gaps between its marks, so its centre is a mean and needn't be a level. Weight in a distant band can pull a mark far out, and the centre too.", "Densities of states are of both spins, and are converged to about 5%, except beside narrow peaks and in dips. Those at the Fermi level are averaged over about 0.1 eV, so beside a steep edge they take in its tail.", "The rest of the states lies in shells that aren't named, such as most elements' outer s, or in no orbital, as between the atoms. Most metals' empty p shells aren't projected on, so their neighbours' counts and shares take in part of that weight.", "The d shell of Y is wide enough to take in part of the neighbours' states, so its weight in the filled states and at the Fermi level can be too high.", "These states are calculated without spin–orbit coupling, which would split Se 4p and Te 5p."], "structure": {"cell": {"a": 8.354, "c": 21.082}, "sites": [["Y", "6c", 0, 0, 0.2612], ["Y", "18h", 0.1633, 0.8367, 0.0723], ["Ge", "3a", 0, 0, 0], ["Te", "3b", 0, 0, 0.5], ["Te", "9d", 0.5, 0, 0.5], ["Se", "9e", 0.5, 0, 0]], "relaxed_in": "r²SCAN+rVV10", "starting_structure": "a calculated one from the Alexandria database"}, "values": {"filled_shells": {"Y 4d": {"electrons_per_atom": 2.2, "centre_eV": null, "lower_mark_eV": null, "upper_mark_eV": -0.4}, "Ge 4s": {"electrons_per_atom": 1.3, "centre_eV": -8.84, "lower_mark_eV": -8.9, "upper_mark_eV": -7.8}, "Ge 4p": {"electrons_per_atom": 3.2, "centre_eV": -2.35, "lower_mark_eV": -3.8, "upper_mark_eV": -1.8}, "Te 5s": {"electrons_per_atom": 1.6, "centre_eV": -12.62, "lower_mark_eV": -12.9, "upper_mark_eV": -12.2}, "Te 5p": {"electrons_per_atom": 4.6, "centre_eV": -4.23, "lower_mark_eV": -5.6, "upper_mark_eV": -3.0}, "Se 4p": {"electrons_per_atom": 4.6, "centre_eV": -5.3, "lower_mark_eV": -6.1, "upper_mark_eV": -4.2}}, "states_at_the_fermi_level_per_eV_per_atom": 0.4, "mean_states_per_eV_per_atom_in_ranges_from_the_fermi_level": {"−1.5 to 0 eV": 0.25, "−0.3 to 0 eV": 0.33, "0 to 0.3 eV": 0.39, "0 to 1.5 eV": 0.62}, "shares_at_the_fermi_level_percent": {"Y 4d": 84, "Te 5p": 5, "Se 4p": 2, "Ge 4p": 1, "the rest": 7}, "states_at_the_fermi_level_per_eV_per_atom_of_its_element": {"Y 4d": 0.68, "Ge 4s": 0.007, "Ge 4p": 0.089, "Te 5s": 0.005, "Te 5p": 0.085, "Se 4p": 0.05}}, "ground_state": {"method": "r²SCAN+rVV10", "program": "our DFT code", "energy_above_hull_meV_per_atom": 13, "magnetic_order": "none"}, "notes_on_the_results": {"notes": ["Part of Y 4d lies far down, among the s bands, which pull its lower mark down to −9.3 eV, and can pull its centre too, which comes out at −3.40 eV, so neither is given as a value.", "Within 1.5 eV of the Fermi level the density of states, per eV and atom and averaged over about 0.1 eV, is highest (0.98) at the upper end of that range. Within 1.5 eV of the Fermi level it is lowest (0.049) at the lower end of that range."]}, "run_times": {"this_property": ["Our DFT code, r²SCAN+rVV10 single point with density of states (16 atoms, 5×5×5 k-mesh, 10×10×10 k-mesh for the density of states): 43 s on 16 vCPUs (AMD EPYC)."]}}